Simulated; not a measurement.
{"formula": "RhPt3Ga", "space_group": "Cmcm", "property": "orbital make-up of the electronic states", "method": {"name": "r²SCAN, with Löwdin's projections of the states", "program": "our DFT code", "known_error": "In our tests on 61 crystals, our DFT code and VASP agreed within 0.05 eV on a centre and 1 point on a share nine times in ten, but another choice of orbitals often changes a share by 10 to 60% of itself, and typically moves a centre by 0.1 eV, or by 0.3 for an early metal's d and 0.7 for a metal's p."}, "notes": ["Our DFT code projects the states on free atoms' orbitals, made orthogonal by Löwdin's method, and our own script averages over energy, so counts and shares are approximate.", "A shell's centre is the mean energy of the middle 80% of its filled states, over all its element's atoms, and its marks are the means around their 10% and 90% points. Its count includes its share of the bonds, so a formally empty shell has one too.", "Energies are from the Fermi level, and states are counted down to −12 eV, or −17 for Ga 4s and Ga 4p. A shell may have gaps between its marks, so its centre is a mean and needn't be a level. Weight in a distant band can pull a mark far out, and the centre too.", "Densities of states are of both spins, and are converged to about 5%, except beside narrow peaks and in dips. Those at the Fermi level are averaged over about 0.1 eV, so beside a steep edge they take in its tail.", "The rest of the states lies in shells that aren't named, such as most elements' outer s, or in no orbital, as between the atoms. Most metals' empty p shells aren't projected on, so their neighbours' counts and shares take in part of that weight.", "These states are calculated without spin–orbit coupling, which would split Pt 5d."], "values": {"filled_shells": {"Rh 4d": {"electrons_per_atom": 8.3, "centre_eV": -2.61, "lower_mark_eV": -5.6, "upper_mark_eV": -0.6}, "Pt 5d": {"electrons_per_atom": 8.9, "centre_eV": -3.63, "lower_mark_eV": -6.1, "upper_mark_eV": -1.1}, "Ga 4s": {"electrons_per_atom": 1.2, "centre_eV": -7.71, "lower_mark_eV": -9.7, "upper_mark_eV": -2.0}, "Ga 4p": {"electrons_per_atom": 2.2, "centre_eV": -4.79, "lower_mark_eV": -7.5, "upper_mark_eV": -1.7}}, "states_at_the_fermi_level_per_eV_per_atom": 0.8, "mean_states_per_eV_per_atom_in_ranges_from_the_fermi_level": {"−1.5 to 0 eV": 1.07, "−0.3 to 0 eV": 0.75, "0 to 0.3 eV": 0.87, "0 to 1.5 eV": 0.51}, "shares_at_the_fermi_level_percent": {"Pt 5d": 57, "Rh 4d": 35, "Ga 4p": 2, "Ga 4s": 2, "the rest": 4}, "states_at_the_fermi_level_per_eV_per_atom_of_its_element": {"Rh 4d": 1.41, "Pt 5d": 0.76, "Ga 4s": 0.072, "Ga 4p": 0.092}}, "structure": {"cell": {"a": 3.924, "b": 19.391, "c": 3.868}, "sites": [["Rh", "4c", 0, 0.1519, 0.25], ["Pt", "4c", 0, 0.5555, 0.25], ["Pt", "4c", 0, 0.747, 0.25], ["Pt", "4c", 0, 0.9487, 0.25], ["Ga", "4c", 0, 0.3523, 0.25]], "relaxed_in": "r²SCAN", "starting_structure": "a calculated one from the Alexandria database"}, "ground_state": {"method": "r²SCAN", "program": "our DFT code", "energy_above_hull_meV_per_atom": 57, "magnetic_order": "none"}, "notes_on_the_results": {"notes": ["Within 1.5 eV of the Fermi level the density of states, per eV and atom and averaged over about 0.1 eV, is highest (1.70) at −1.15 eV. Within 1.5 eV of the Fermi level it is lowest (0.31) at +1.45 eV."]}, "run_times": {"this_property": ["Our DFT code, r²SCAN single point with density of states (10 atoms, 9×9×9 k-mesh, 17×17×17 k-mesh for the density of states): 36 s on 16 vCPUs (AMD EPYC)."]}}